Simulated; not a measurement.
{"formula": "ZrO2", "space_group": "Pca2_1", "property": "a dopant's or impurity's charge states, levels and formation energy", "of": {"defect": "Se on O's site", "site": ["O", "4a", 0.1342, 0.4323, 0.3583]}, "series": ["Guests on O's site in ZrO2 (Pca2_1)", "Se on O's site in different crystals"], "results": {"r²SCAN": {"method": {"name": "r²SCAN supercell at one k-point, searched from several starting structures in PBEsol, corrected for its size, and set against HSE06's band edges, with the energies of the states that are stable or nearly so from a larger supercell of 192 atoms", "program": "VASP 6.6.1 for the supercells and the alignment of the band edges, and our DFT code for the host's permittivities, gap in HSE06 and competing phases, with our own scripts for the search, the relaxations and the size correction", "known_error": "As it's run here, against 16 measured levels of s and p elements on a site (12 in Si or Ge), this method was 0.09 eV off on average, or 7% of the gap (34% at worst), where guessing mid-gap is 31% off. That passed our mark. It gave no value for 2 more. The tests of the method as it's run here weren't blind: the calculation, and our rules for which values count, were refined after results on those cases had been seen, though nothing was fitted to them. Formation energies were checked only for 8 interstitial 3d metals in Si, and were 0.43 eV (16%) from measured ones on average, and mostly too low.", "formation_energies": "They are VASP's, all lowered by 0.14 eV, which is our DFT code's difference from it on single points at a charge of 0, each with its own elements. That is because VASP's PAW files here are lighter."}, "values": {"host_band_gap_in_HSE06_eV": 5.5, "stable_charges": [4, 2, 0], "further_charges_may_be_stable": true, "transition_levels": [{"charges": "+4/+2", "above_valence_band_eV": 1.38, "below_conduction_band_eV": 4.12}, {"charges": "+2/0", "above_valence_band_eV": 2.04, "below_conduction_band_eV": 3.46}], "formation_energy_with_fermi_level_at_valence_band_top_eV": {"+4": -3.56, "+2": -0.8, "+1": 1.38, "0": 3.28}, "formation_energy_with_fermi_level_in_mid_gap_eV": 3.28, "growth_for_these_energies": {"favours_the_defect": "most", "chemical_potentials_from_elements_at_0_K_eV": {"Se": -1.51, "O": -4.73}, "in_equilibrium_with": ["solid ZrSe₂ from the Materials Project"]}, "capture_of_a_carrier": {"charge_before": 2, "captures": "electron", "zero_phonon_line_eV": 3.32, "relaxation_energy_eV": 2.37, "mean_phonon_energy_meV": 45, "huang_rhys_factor": 53.0, "classical_barrier_to_nonradiative_capture_eV": 0.09, "emission_peak_if_radiative_eV": 0.95, "emission_width_at_300_K_eV": 0.92}}, "bader_charges": {"method": "Bader's partition of r²SCAN's density in our DFT code, on VASP's structures and spins, in units of e. They are usually much smaller than formal charges.", "by_the_cell's_charge": {"+4": {"guest": 0.81, "atom_that_it_replaces": -1.34, "nearest_neighbours": [{"element": "O", "count": 2, "mean_charge": -1.17, "in_the_perfect_crystal": -1.34}]}, "+2": {"guest": -0.07, "atom_that_it_replaces": -1.34, "nearest_neighbours": [{"element": "O", "count": 1, "mean_charge": -1.16, "in_the_perfect_crystal": -1.34}]}, "0": {"guest": -1.0, "atom_that_it_replaces": -1.34, "nearest_neighbours": [{"element": "Zr", "count": 4, "mean_charge": 2.59, "in_the_perfect_crystal": 2.69}, {"element": "O", "count": 6, "mean_charge": -1.34, "in_the_perfect_crystal": -1.35}]}, "−2": {"guest": -1.03, "atom_that_it_replaces": -1.34, "nearest_neighbours": [{"element": "Zr", "count": 4, "mean_charge": 2.52, "in_the_perfect_crystal": 2.69}, {"element": "O", "count": 7, "mean_charge": -1.35, "in_the_perfect_crystal": -1.35}]}, "−4": {"guest": -1.05, "atom_that_it_replaces": -1.34, "nearest_neighbours": [{"element": "Zr", "count": 4, "mean_charge": 2.4, "in_the_perfect_crystal": 2.69}, {"element": "O", "count": 6, "mean_charge": -1.35, "in_the_perfect_crystal": -1.34}]}}}, "second_code": {"method": "Our DFT code repeated the stable states in r²SCAN as single points on VASP's structures and spins, with its own PAW files and its own energies of the elements. It then searched each for a lower electronic state, with the spin free and the atoms held. The structures, the band edges, any change in a larger supercell and any hydrogen-like estimate are taken from the first calculation, so those aren't checked.", "levels_above_valence_band": {"(+4/+2)": {"VASP_eV": 1.38, "dft_eV": 1.4, "difference_as_percent_of_the_gap": 0.3}, "(+2/0)": {"VASP_eV": 2.04, "dft_eV": 2.06, "difference_as_percent_of_the_gap": 0.3}}, "formation_energy_from_the_elements_in_mid_gap": {"VASP_eV": 6.64, "dft_eV": 6.51, "difference_as_percent": -2.0}, "search_by_charge": {"+4": "It found no state more than 0.05 eV lower.", "+2": "It found no state more than 0.05 eV lower.", "0": "It found no state more than 0.05 eV lower.", "−2": "It found no state more than 0.05 eV lower.", "−4": "It found no state more than 0.05 eV lower."}}, "g0w0": {"method": "Our DFT code ran G₀W₀ from r²SCAN, without spin–orbit coupling, on the host's own cell, with a k-mesh of 3×3×3, and on the defect's closed shells, with the supercell's 96 sites and one k-point. A closed shell's quasiparticle gives the level with the atoms held, and our own code corrects that for the cell's size, taking its charge as a point. VASP's energy of the relaxation that follows is added where an electron leaves, and subtracted where one arrives. A level that takes several electrons at once is the mean of its steps. These levels weren't converged in the cell's size or checked against measurements, and a d or f level can depend strongly on the functional from which G₀W₀ starts.", "host's_gap_eV": 5.74, "levels": {"(+4/+2)": {"r²SCAN's_level_as_percent_of_HSE06's_gap": 25, "G₀W₀'s_level_above_its_valence_band_eV": 1.28, "as_percent_of_its_gap": 22, "steps": [{"from_charge": 4, "to_charge": 3, "G₀W₀'s_level_with_the_atoms_held_eV": 3.66, "change_in_a_larger_supercell_eV": -0.09}, {"from_charge": 2, "to_charge": 3, "G₀W₀'s_level_with_the_atoms_held_eV": -0.07, "r²SCAN's_relaxation_energy_eV": 0.84, "change_in_a_larger_supercell_eV": -0.06}]}, "(+2/0)": {"r²SCAN's_level_as_percent_of_HSE06's_gap": 37, "G₀W₀'s_level_above_its_valence_band_eV": 2.06, "as_percent_of_its_gap": 36, "steps": [{"from_charge": 2, "to_charge": 1, "G₀W₀'s_level_with_the_atoms_held_eV": 4.59, "r²SCAN's_relaxation_energy_eV": 2.37, "change_in_a_larger_supercell_eV": 0.06}, {"from_charge": 0, "to_charge": 1, "G₀W₀'s_level_with_the_atoms_held_eV": 1.03, "r²SCAN's_relaxation_energy_eV": 0.8}]}}}}, "HSE06": {"method": {"name": "HSE06 supercell at one k-point, with the atoms relaxed from where r²SCAN left them after a search in PBEsol, and corrected for its size, with r²SCAN's changes of energy in a larger supercell of 192 atoms", "program": "Our DFT code, after the semilocal runs in VASP 6.6.1, with our own scripts for the search, the relaxations and the size correction", "known_error": "As it's run here, against 18 measured levels of s and p elements on a site (13 in Si or Ge), this method was 0.08 eV off on average, or 9% of the gap (36% at worst), and mostly too high, where guessing mid-gap is 32% off. That passed our mark. The tests of the method as it's run here weren't blind: the calculation, and our rules for which values count, were refined after results on those cases had been seen, though nothing was fitted to them."}, "values": {"host_band_gap_eV": 5.53, "stable_charges": null, "transition_levels": [{"charges": "+4/+2", "above_valence_band_eV": 1.43, "below_conduction_band_eV": 4.1}, {"charges": "+2/0", "above_valence_band_eV": 2.16, "below_conduction_band_eV": 3.36}, {"charges": "0/-2", "above_valence_band_eV": null, "below_conduction_band_eV": null}, {"charges": "-2/-3", "above_valence_band_eV": null, "below_conduction_band_eV": null}, {"charges": "-3/-4", "above_valence_band_eV": null, "below_conduction_band_eV": null}]}}, "DD-RSH-CAM": {"method": {"name": "DD-RSH-CAM supercell at one k-point, with the atoms relaxed from where r²SCAN left them after a search in PBEsol, and corrected for its size, with r²SCAN's changes of energy in a larger supercell of 192 atoms", "program": "Our DFT code, after the semilocal runs in VASP 6.6.1, with our own scripts for the search, the relaxations and the size correction", "known_error": "As it's run here, against 16 measured levels of s and p elements on a site (13 in Si or Ge), this method was 0.10 eV off on average, or 10% of the gap (42% at worst), and mostly too high, where guessing mid-gap is 31% off. That passed our mark. It gave no value for 2 more. The tests of the method as it's run here weren't blind: the calculation, and our rules for which values count, were refined after results on those cases had been seen, though nothing was fitted to them."}, "values": {"host_band_gap_eV": 6.48, "stable_charges": null, "transition_levels": [{"charges": "+4/+2", "above_valence_band_eV": 2.04, "below_conduction_band_eV": 4.43}, {"charges": "+2/0", "above_valence_band_eV": 2.8, "below_conduction_band_eV": 3.68}, {"charges": "0/-2", "above_valence_band_eV": null, "below_conduction_band_eV": null}, {"charges": "-2/-3", "above_valence_band_eV": null, "below_conduction_band_eV": null}, {"charges": "-3/-4", "above_valence_band_eV": null, "below_conduction_band_eV": null}]}}}, "formation_energy_from_the_elements_in_mid_gap": {"about": "The guest comes from its element at 0 K, and any atom that it replaces returns to its own, so no compound limits their chemical potentials. The Fermi level is in the middle of HSE06's gap, and each method has its own lowest charge there. The elements have r²SCAN's structures and magnetic orders in each method, but for weak moments and moves worth under 0.05 eV, and any change that r²SCAN found in a larger supercell is added in each. Unless it's noted otherwise, the r²SCAN and rev-vdW-DF2 values are VASP's, shifted by our DFT code's difference from it on single points in r²SCAN. The HSE06 value comes from the same code and supercells as its levels, with no dispersion forces. The rev-vdW-DF2 value comes from single points in VASP on r²SCAN's structures and spins, at each charge within 0.5 eV of the lowest in r²SCAN. HSE06's and rev-vdW-DF2's formation energies haven't been checked against measurements.", "r²SCAN": {"program": "VASP, shifted towards our DFT code", "charge": 0, "energy_eV": 6.51}, "HSE06": {"no_value": "It isn't settled in this method."}, "rev-vdW-DF2": {"program": "VASP, shifted towards our DFT code", "charge": 0, "energy_eV": 6.37}, "agreement": {"on_the_sign": "they agree", "spread_eV": 0.14, "spread_as_percent_of_the_mean_size": 2}}, "explaining_quantities": {"about": "These are for the first supercell, and the charges that came out stable, except those whose energy is only an estimate. Each functional relaxes from the last one's structure, and stops once it's predicted to gain under 8 meV more (16 in r²SCAN, after its first step), so distances may be a few hundredths of an Å off its own minimum, or still the last one's. One k-point can split bonds that should be equal, by as much as 6% for a soft centre in a narrow gap, and so a splitting of that size doesn't show a real distortion. A guest's move off its site may be false too. Orbitals are Kohn–Sham ones at the supercell's one k-point, which misses the band edges, and count from that functional's own valence-band top with no correction for the cell's charge, so they aren't transition levels. The nearest atoms needn't all be bonded.", "host_band_edges_on_r²SCAN's_structure_with_the_mean_potentials_aligned": {"r²SCAN": {"valence_band_top_eV": 0.0, "conduction_band_bottom_eV": 4.39}, "HSE06": {"valence_band_top_eV": -0.73, "conduction_band_bottom_eV": 4.77}}, "host_static_permittivity_in_r²SCAN_principal_values": [21.9, 27.6, 28.1], "r²SCAN": {"moments_and_shares": "within VASP's atomic spheres", "nearest_atoms_of_the_replaced_atom_Å": {"Zr": [2.04, 2.16, 2.16], "O": [2.54]}, "by_charge": {"+4": {"nearest_atoms_Å": {"O": [1.92, 2.25], "Zr": [2.47]}, "guest_off_its_site_Å": 1.2, "largest_move_of_a_host_atom_Å": 0.77, "the_cell's_moment_μB": 0, "highest_filled_orbital": {"eV": -0.05, "percent_on_the_guest": 27}, "lowest_empty_orbital": {"eV": 2.83, "percent_on_the_guest": 30}}, "+2": {"nearest_atoms_Å": {"O": [1.88], "Zr": [2.47, 2.52, 2.6]}, "guest_off_its_site_Å": 0.18, "largest_move_of_a_host_atom_Å": 0.75, "the_cell's_moment_μB": 0, "highest_filled_orbital": {"eV": 0.17, "percent_on_the_guest": 31}, "lowest_empty_orbital": {"eV": 3.44, "percent_on_the_guest": 38}}, "0": {"nearest_atoms_Å": {"Zr": [2.43, 2.48, 2.57, 2.94], "O": [2.65, 2.75, 2.75, 2.84, 2.87, 2.95]}, "guest_off_its_site_Å": 0.48, "largest_move_of_a_host_atom_Å": 0.44, "the_cell's_moment_μB": 0, "highest_filled_orbital": {"eV": 0.98, "percent_on_the_guest": 45}, "lowest_empty_orbital": {"eV": 4.38, "percent_on_the_guest": 1}}, "-2": {"is_settled": false, "nearest_atoms_Å": {"Zr": [2.47, 2.5, 2.58, 2.97], "O": [2.7, 2.76, 2.79, 2.87, 2.9, 3.0, 3.0, 3.09]}, "guest_off_its_site_Å": 0.44, "largest_move_of_a_host_atom_Å": 0.68, "the_cell's_moment_μB": 0, "highest_filled_orbital": {"eV": 3.22, "percent_on_the_guest": 1}, "lowest_empty_orbital": {"eV": 4.34, "percent_on_the_guest": 0}}, "-4": {"is_settled": false, "nearest_atoms_Å": {"Zr": [2.47, 2.53, 2.63, 2.99], "O": [2.71, 2.73, 2.8, 2.91, 2.93, 3.01, 3.02, 3.08]}, "guest_off_its_site_Å": 0.44, "largest_move_of_a_host_atom_Å": 0.63, "the_cell's_moment_μB": 0, "highest_filled_orbital": {"eV": 3.46, "percent_on_the_guest": 1}, "lowest_empty_orbital": {"eV": 4.31, "percent_on_the_guest": 0}}}}, "HSE06": {"moments_and_shares": "Hirshfeld's and Voronoi's, in our DFT code", "nearest_atoms_of_the_replaced_atom_Å": {"Zr": [2.04, 2.15, 2.16], "O": [2.54]}, "by_charge": {"+4": {"is_settled": false, "nearest_atoms_Å": {"O": [1.83, 2.28], "Zr": [2.47]}, "guest_off_its_site_Å": 1.31, "largest_move_of_a_host_atom_Å": 0.85, "the_cell's_moment_μB": 0, "highest_filled_orbital": {"eV": 0.13, "percent_on_the_guest": 35}, "lowest_empty_orbital": {"eV": 4.12, "percent_on_the_guest": 28}}, "+2": {"is_settled": false, "nearest_atoms_Å": {"O": [1.84], "Zr": [2.46, 2.54, 2.6]}, "guest_off_its_site_Å": 0.18, "largest_move_of_a_host_atom_Å": 0.79, "the_cell's_moment_μB": 0, "highest_filled_orbital": {"eV": 0.44, "percent_on_the_guest": 39}, "lowest_empty_orbital": {"eV": 4.86, "percent_on_the_guest": 32}}, "0": {"is_settled": false, "nearest_atoms_Å": {"Zr": [2.44, 2.5, 2.58, 2.93], "O": [2.65, 2.73, 2.74, 2.83, 2.85, 2.95]}, "guest_off_its_site_Å": 0.5, "largest_move_of_a_host_atom_Å": 0.45, "the_cell's_moment_μB": 0, "highest_filled_orbital": {"eV": 1.27, "percent_on_the_guest": 49}, "lowest_empty_orbital": {"eV": 5.51, "percent_on_the_guest": 1}}, "-2": {"is_settled": false, "nearest_atoms_Å": {"Zr": [2.49, 2.52, 2.59, 2.97], "O": [2.7, 2.74, 2.79, 2.86, 2.88, 3.0, 3.0, 3.1]}, "guest_off_its_site_Å": 0.45, "largest_move_of_a_host_atom_Å": 0.66, "the_cell's_moment_μB": 0, "highest_filled_orbital": {"eV": 3.73, "percent_on_the_guest": 1}, "lowest_empty_orbital": {"eV": 5.48, "percent_on_the_guest": 1}}, "-3": {"is_settled": false, "nearest_atoms_Å": {"Zr": [2.48, 2.53, 2.59, 2.99], "O": [2.73, 2.75, 2.82, 2.88, 2.9, 2.98, 3.03]}, "guest_off_its_site_Å": 0.41, "largest_move_of_a_host_atom_Å": 0.67, "the_cell's_moment_μB": 1, "moment_on_the_guest_μB": 0.02, "highest_filled_orbital": {"eV": 4.39, "percent_on_the_guest": 2}, "lowest_empty_orbital": {"eV": 5.54, "percent_on_the_guest": 1}}, "-4": {"is_settled": false, "nearest_atoms_Å": {"Zr": [2.5, 2.52, 2.64, 2.98], "O": [2.69, 2.72, 2.8, 2.9, 2.91, 3.0, 3.0, 3.08]}, "guest_off_its_site_Å": 0.46, "largest_move_of_a_host_atom_Å": 0.61, "the_cell's_moment_μB": 0, "highest_filled_orbital": {"eV": 3.94, "percent_on_the_guest": 1}, "lowest_empty_orbital": {"eV": 5.43, "percent_on_the_guest": 1}}}}, "DD-RSH-CAM": {"moments_and_shares": "Hirshfeld's and Voronoi's, in our DFT code", "nearest_atoms_of_the_replaced_atom_Å": {"Zr": [2.04, 2.13, 2.17], "O": [2.54]}, "by_charge": {"+4": {"is_settled": false, "nearest_atoms_Å": {"O": [1.79, 2.32], "Zr": [2.48]}, "guest_off_its_site_Å": 1.34, "largest_move_of_a_host_atom_Å": 0.87, "the_cell's_moment_μB": 0, "highest_filled_orbital": {"eV": 0.35, "percent_on_the_guest": 39}, "lowest_empty_orbital": {"eV": 5.05, "percent_on_the_guest": 28}}, "+2": {"is_settled": false, "nearest_atoms_Å": {"O": [1.83], "Zr": [2.48, 2.54, 2.59]}, "guest_off_its_site_Å": 0.17, "largest_move_of_a_host_atom_Å": 0.81, "the_cell's_moment_μB": 0, "highest_filled_orbital": {"eV": 0.63, "percent_on_the_guest": 43}, "lowest_empty_orbital": {"eV": 5.82, "percent_on_the_guest": 31}}, "0": {"is_settled": false, "nearest_atoms_Å": {"Zr": [2.43, 2.51, 2.57, 2.97], "O": [2.65, 2.73, 2.76, 2.83, 2.84, 2.96]}, "guest_off_its_site_Å": 0.51, "largest_move_of_a_host_atom_Å": 0.45, "the_cell's_moment_μB": 0, "highest_filled_orbital": {"eV": 1.52, "percent_on_the_guest": 52}, "lowest_empty_orbital": {"eV": 6.45, "percent_on_the_guest": 2}}, "-2": {"is_settled": false, "nearest_atoms_Å": {"Zr": [2.49, 2.51, 2.58, 3.0], "O": [2.7, 2.74, 2.81, 2.87, 2.87, 2.99, 3.01]}, "guest_off_its_site_Å": 0.45, "largest_move_of_a_host_atom_Å": 0.63, "the_cell's_moment_μB": 0, "highest_filled_orbital": {"eV": 4.07, "percent_on_the_guest": 1}, "lowest_empty_orbital": {"eV": 6.41, "percent_on_the_guest": 2}}, "-3": {"is_settled": false, "nearest_atoms_Å": {"Zr": [2.5, 2.53, 2.59, 3.02], "O": [2.73, 2.75, 2.83, 2.89, 2.89, 2.98, 3.04]}, "guest_off_its_site_Å": 0.42, "largest_move_of_a_host_atom_Å": 0.63, "the_cell's_moment_μB": 1, "moment_on_the_guest_μB": 0.02, "highest_filled_orbital": {"eV": 4.65, "percent_on_the_guest": 2}, "lowest_empty_orbital": {"eV": 6.48, "percent_on_the_guest": 1}}, "-4": {"is_settled": false, "nearest_atoms_Å": {"Zr": [2.48, 2.52, 2.63, 3.01], "O": [2.7, 2.72, 2.82, 2.9, 2.91, 3.0, 3.02]}, "guest_off_its_site_Å": 0.46, "largest_move_of_a_host_atom_Å": 0.59, "the_cell's_moment_μB": 0, "highest_filled_orbital": {"eV": 4.27, "percent_on_the_guest": 1}, "lowest_empty_orbital": {"eV": 6.38, "percent_on_the_guest": 2}}}}}, "structure": {"host": {"relaxed_in": "r²SCAN", "relaxed_by": "our DFT code", "cell": {"a": 5.286, "b": 5.072, "c": 5.097}, "sites": [["Zr", "4a", 0.0306, 0.2335, 0], ["O", "4a", 0.1342, 0.4323, 0.3583], ["O", "4a", 0.2294, 0.9637, 0.7512]], "starting_structure": "a calculated one from the Materials Project"}, "defect_in_r²SCAN": {"supercell_vectors_Å": [[10.572, 0.0, 0.0], [5.286, -10.144, 0.0], [5.286, 0.0, -10.195]], "the_16_nearest_atoms_from_the_guest_by_charge_Å": {"+4": [["O", -0.59, 0.72, 1.54], ["O", -1.64, 0.66, -0.75], ["O", 1.79, -0.01, 1.37], ["Zr", -0.22, 2.44, -0.31], ["Zr", 0.19, -1.22, 2.44], ["O", -1.47, -2.04, 1.1], ["O", -1.23, -1.94, -1.52], ["O", 1.4, -2.06, -1.51], ["Zr", 2.74, -1.12, -0.2], ["O", 1.28, -2.48, 1.06], ["Zr", -2.93, -1.12, -0.22], ["Zr", 0.11, -1.11, -3.0], ["O", 1.23, 2.78, 1.06], ["Zr", -0.2, -3.35, -0.22], ["O", 1.41, 2.68, -1.59], ["O", 3.3, 0.62, -1.06]], "+2": [["O", 1.85, 0.33, -0.15], ["Zr", -1.15, 2.05, 0.75], ["Zr", 1.83, -1.56, 0.75], ["Zr", -0.67, -1.27, -2.17], ["O", -2.62, 0.63, -0.04], ["O", 0.6, -2.59, -0.7], ["O", 0.58, 2.64, -0.64], ["O", 1.24, -0.27, 2.59], ["O", 1.07, -0.16, -2.74], ["O", -2.0, -2.08, -0.68], ["O", -1.49, 0.67, 2.53], ["O", -1.56, 0.49, -2.7], ["Zr", 1.93, 1.56, -2.0], ["O", 0.47, -2.62, 1.92], ["O", 0.42, 2.61, 1.96], ["Zr", -0.61, -1.09, 3.16]], "0": [["Zr", -0.74, 2.28, 0.44], ["Zr", 2.26, -0.96, 0.37], ["Zr", -0.31, -0.93, -2.38], ["O", 1.02, -2.24, -0.98], ["O", -1.71, -1.88, -1.03], ["O", -2.52, 1.05, -0.29], ["O", -1.13, 1.04, 2.39], ["O", 1.63, 0.07, 2.35], ["Zr", -0.24, -0.77, 2.82], ["O", 0.88, -2.3, 1.62], ["O", 2.91, 0.83, -0.37], ["O", -1.85, -1.82, 1.6], ["O", 0.93, 2.87, -0.9], ["Zr", -0.6, -3.13, 0.32], ["O", -1.18, 0.84, -2.9], ["O", 1.47, 0.13, -2.91]], "-2, not settled": [["Zr", -0.73, 2.32, 0.47], ["Zr", 2.25, -1.04, 0.38], ["Zr", -0.37, -1.01, -2.35], ["O", 1.02, -2.31, -0.95], ["O", -2.53, 1.05, -0.28], ["O", -1.71, -1.97, -0.99], ["O", -1.16, 0.97, 2.44], ["O", 1.63, -0.03, 2.39], ["Zr", -0.25, -0.82, 2.84], ["O", 0.87, -2.35, 1.64], ["O", 2.88, 0.75, -0.36], ["O", -1.86, -1.85, 1.63], ["O", 0.87, 2.88, -0.92], ["O", 1.43, 0.07, -2.89], ["O", -1.21, 0.77, -2.89], ["Zr", -0.61, -3.2, 0.35]], "-4, not settled": [["Zr", -0.74, 2.29, 0.53], ["Zr", 2.27, -1.04, 0.4], ["Zr", -0.29, -1.04, -2.4], ["O", 1.07, -2.32, -0.9], ["O", -2.5, 1.04, -0.3], ["O", -1.67, -2.01, -0.99], ["O", -1.17, 0.94, 2.5], ["O", 1.65, -0.03, 2.42], ["Zr", -0.23, -0.83, 2.86], ["O", 2.89, 0.75, -0.36], ["O", 0.88, -2.36, 1.66], ["O", -1.83, -1.87, 1.61], ["O", 0.88, 2.87, -0.88], ["O", -1.2, 0.8, -2.82], ["O", 1.48, 0.08, -2.84], ["Zr", -3.16, -0.82, 0.27]]}}}, "notes": {"on all the methods": ["Charges from +4 to −4 were calculated, in a supercell of 96 atoms whose images lie 10.6 Å apart. There, at one mean-value k-point, away from Γ, VASP relaxed 219 defect structures with PBEsol, and then, with r²SCAN, the best at each charge that the defect held. A relaxation stops, often at its first step in the second functional, once it is predicted to gain under 4 meV more in the first or 8 meV in the second (16 after its first step), and that gain is counted. One that runs out of steps may have up to 50 meV left. The size correction (after Kumagai and Oba) uses a static permittivity of 22 to 28 by axis. Of the structures in PBEsol, 76 began from random distortions on the reported site, at charges of +4, +3, +2, +1, 0, −1, −2, −3 and −4, and five of these came to no usable end. Where PBEsol left other forms near the best there, the lowest few were relaxed in r²SCAN too. Last, eight in PBEsol began from the best structure of a nearby charge. That stage found no clearly lower state that is counted. Since the first supercell's size can decide between close structures, three more of them, at a charge of +4, were relaxed in r²SCAN in a larger one too. No clearly lower state came of that. Each of two sites of O had its own search through the charges. The numbers here are for the site O1, on which the defect costs least in r²SCAN, to within 0.1 eV, in mid-gap.", "The levels on the other site are only for information, and are from r²SCAN's energies in the first supercell, counted from HSE06's valence-band top. On O2 it costs 0.90 eV more in mid-gap, and has (+6/+4) at 1.69 eV; (+4/+2) at 1.71 eV; (+2/0) at 2.23 eV; (0/−2) at 4.81 eV.", "An electron that might trap itself beside it wasn't sought.", "Only the nearest neighbours are listed, so longer bonds may be left out.", "An element's sites are numbered in the order in which the structure lists them.", "Every value leaves out spin–orbit coupling, which in r²SCAN hardly changes the host's gap.", "The host was relaxed with its symmetry kept. On a coarser k-mesh that both codes took, VASP's gap with the supercell's PAW files differs from our DFT code's in HSE06 by +0.004 eV (+0.1%), and in DD-RSH-CAM by +0.013 eV (+0.2%).", "DD-RSH-CAM's share of exact exchange comes from the electronic permittivity in r²SCAN, and wasn't made self-consistent. Fitted to the screening in the random-phase approximation on r²SCAN's bands, its inverse range is 1.49 Å⁻¹.", "The search can still miss a lower structure. In 91 settled defects of a random sample, twelve further random starting structures at each charge that they held lowered the least energy at some Fermi level by over 0.1 eV in 11, in r²SCAN's first supercell. The median of those falls was 0.4 eV (17% of the gap), and the largest 1.9 eV. Counting unstable charges too, 27 of 424 states fell by over 0.1 eV. This record's values include no such further random structures.", "To scale any error here, 0.1 eV is 1.8% of this crystal's gap in HSE06. The tests and other runs of ours that the methods' notes cite mostly used earlier builds of the programs."], "on r²SCAN": ["Aligned by the mean electrostatic potential, HSE06's valence-band top lies 0.73 eV below r²SCAN's, and its conduction-band bottom 0.38 eV above r²SCAN's, whose gap is 4.39 eV with the supercell's settings. Unless it is said below, a deep level stays put while those edges move, so its depth changes by that edge's shift.", "With r²SCAN, VASP also relaxed the states that are stable or nearly so in a larger supercell, of 192 atoms whose images lie 14.4 Å apart, and corrected them likewise. That changed their energies by +0.11 eV at +4, +0.01 eV at +3, −0.04 eV at +2, +0.01 eV at +1, +0.01 eV at 0, −0.02 eV at −1, +0.07 eV at −2, +0.04 eV at −3 and +0.20 eV at −4. The results include those changes, while the structures and the relaxation that follows a capture are the first cell's. Any other charge takes the change of the nearest one that was repeated. Counting from the valence-band top, the first cell alone gave (+4/+2) at 1.46 eV; (+2/0) at 2.01 eV; (0/−2) at 4.96 eV; (−2/−4) at 5.23 eV. Not all of that is settled.", "The level (+4/+2) takes more than one electron at once (negative U), and there the charge +3 lies 0.37 eV higher. The level (+2/0) takes more than one electron at once (negative U), and there the charge +1 lies 0.14 eV higher.", "At a charge of 0, it has 4 Zr at 2.43 to 2.94 Å and 6 O at 2.65 to 2.95 Å, where O had 3 Zr at 2.04 to 2.16 Å and 6 O at 2.54 to 3.15 Å, and lies 0.5 Å off the site. At a charge of +2, it has 1 O at 1.88 Å, where O had 3 Zr at 2.04 to 2.16 Å (of which 3 Zr are now 2.47 to 2.60 Å away), and one O atom has moved 0.7 Å towards the defect's site. At a charge of −2, it has 4 Zr at 2.47 to 2.97 Å and 7 O at 2.70 to 3.00 Å, where O had 3 Zr at 2.04 to 2.16 Å and 7 O at 2.54 to 3.15 Å, and lies 0.4 Å off the site. At a charge of +4, it has 2 O at 1.80 to 1.92 Å, where O had 3 Zr at 2.04 to 2.16 Å (of which 3 Zr are now 2.47 to 3.20 Å away), and lies 1.2 Å off the site, and one Zr atom has moved 0.8 Å away from the defect's site. At a charge of −4, it has 4 Zr at 2.47 to 2.99 Å and 6 O at 2.71 to 3.01 Å, where O had 3 Zr at 2.04 to 2.16 Å and 6 O at 2.54 to 3.00 Å, and lies 0.4 Å off the site.", "At a charge of +2 the defect can capture an electron from the conduction-band bottom, which frees 3.32 eV. The atoms then move, by 6.8 amu^½ Å in mass-weighted distance, and give 2.37 eV to phonons, so the emission peaks at 0.95 eV. Of that relaxation, 0.28 eV is the correction for the cell's size, mostly for the ions' polarisation beyond it. The motion and its forces are only those within the cell. By the forces that set off that motion, the phonons' mean energy is 45 meV, and so the Huang–Rhys factor is 53. That makes the band 0.77 eV wide at half its height in the cold, and 0.92 eV at 300 K. The two states' parabolas cross 0.09 eV up, which is the classical barrier to capture without light. Any error in HSE06's gap passes into these energies. This capture is at the level (+2/+1), 2.18 eV above the valence-band top and 3.32 eV below the conduction-band bottom. That isn't among the levels above, since the state at a charge of +1 misses being stable by 0.14 eV where it comes nearest. In that state, with one unpaired electron and 66% of the atoms' spin on one Se and one O, it has 3 Zr at 2.44 to 2.60 Å and 5 O at 2.49 to 2.88 Å, where O had 3 Zr at 2.04 to 2.16 Å and 3 O at 2.54 to 2.83 Å, and lies 0.5 Å off the site. Stiff modes rule the phonons' mean energy, so the Huang–Rhys factor is a lower bound. The electron is taken from its band's edge, though by this method it first traps itself in this crystal, by perhaps 0.28 eV, which would lower the zero-phonon line by as much. In our tests of an earlier version of this method in GaN, emission peaks were 0.15 to 0.9 eV too low, or 4 to 26% of its gap.", "The search stops at a charge of +4, though the defect may have more electrons to lose. So a level may be missing, and the formation energy too high where the Fermi level is low. Runs beyond it were made, but some didn't settle or moved atoms too far out for this cell.", "At a charge of −2, but for the move of the conduction-band bottom to HSE06's, electrons are bound hardly more deeply than in the perfect crystal, if at all, and may lie on the host. So that charge isn't counted. At a charge of −4, but for the move of the conduction-band bottom to HSE06's, electrons are bound hardly more deeply than in the perfect crystal, if at all, and may lie on the host. So that charge isn't counted. Whether a charge more negative than 0 is stable isn't known, since that turns on an energy that this method can't give.", "These numbers aren't settled, and are only for information. With the Fermi level at the valence-band top, the formation energy came out at 8.68 eV at a charge of −1, 13.26 eV at −2, 18.79 eV at −3 and 23.86 eV at −4. Counted from the valence-band top, the runs put the level (0/−2) at 4.99 eV and the level (−2/−4) at 5.30 eV.", "O₂ is taken as no richer than at 1000 K and 1 bar, and all else is at 0 K. With the Fermi level less than 0.89 eV above the valence-band top its energy is below zero, so it would form until it had pushed the Fermi level back.", "The size correction reaches 1.6 eV in the first supercell, so the energy at a charge of +4 is less sure. HSE06 often makes so wide a gap too narrow, by a few tenths of an eV or, in the widest, by over 2 eV, so levels may lie further from one edge or both than is given, and one just inside the true gap may be missed. The edges' error also passes into the formation energies of charged states, and of those with a shallow or localised carrier.", "The chemical potentials rest on energies at 0 K in r²SCAN, by our DFT code, of the elements, the host and any competing phases, each relaxed within its symmetry and searched for lower magnetic states in small cells. Those phases were picked from lists of known and predicted crystals by earlier calculations and learned potentials' estimates, so one may have been missed. Unmeasured cells that seem to be only the host with a little of the guest weren't counted.", "The formation energy depends only on the difference between the two chemical potentials, and other pairs may give the same.", "Between the charges 0 and −2 this Se's Bader charge changes by only 0.03 e, so the carriers that make that difference probably lie mostly on the host's atoms.", "Between the charges −2 and −4 this Se's Bader charge changes by only 0.02 e, so the carriers that make that difference probably lie mostly on the host's atoms."], "on HSE06": ["Our DFT code then relaxed the perfect cell and nine of the defect's structures in HSE06, on the same lattice. The perfect cell's atoms moved by up to 0.02 Å, which gained 0.05 eV, and the defect's structures were given the same moves beforehand. The valence-band top and the gap of 5.53 eV are HSE06's by our DFT code for the crystal's own cell, whose atoms were relaxed likewise, but on a k-mesh and with its symmetry kept. That widened the gap by 0.03 eV.", "The study in r²SCAN has these doubts. At a charge of −2, but for the move of the conduction-band bottom to HSE06's, electrons are bound hardly more deeply than in the perfect crystal, if at all, and may lie on the host. So that charge isn't counted. At a charge of −4, but for the move of the conduction-band bottom to HSE06's, electrons are bound hardly more deeply than in the perfect crystal, if at all, and may lie on the host. So that charge isn't counted. Whether a charge more negative than 0 is stable isn't known, since that turns on an energy that this method can't give. The hybrid started only from its structures, so a level beside a charge of −2 and −4 isn't settled here either.", "At each structure's end our DFT code searched for a lower electronic state, with the net spin free. The atoms were held in that search, so it can miss a state that is lower only once they have moved. For the states that count it found none more than 0.03 eV lower.", "With r²SCAN, VASP also relaxed the states that are stable or nearly so in a larger supercell, of 192 atoms whose images lie 14.4 Å apart, and corrected them likewise. That changed their energies by +0.11 eV at +4, +0.01 eV at +3, −0.04 eV at +2, +0.01 eV at +1, +0.01 eV at 0, −0.02 eV at −1, +0.07 eV at −2, +0.04 eV at −3 and +0.20 eV at −4. HSE06 wasn't run in that cell, and its energies at those charges are given the same changes. Any other charge takes the change of the nearest one that was repeated.", "As the Fermi level rises through the gap, the defect's charge seems to go from +4 to +2, then 0, then −2, then −3, then −4. (+4/+2) lies 1.43 eV above the valence-band top and 4.10 eV below the conduction-band bottom. It takes more than one electron at once (negative U), and there the charge +3 lies 0.53 eV higher. (+2/0) lies 2.16 eV above the valence-band top and 3.36 eV below the conduction-band bottom. It takes more than one electron at once (negative U), and there the charge +1 lies 0.32 eV higher. (0/−2) isn't settled, and came out 5.06 eV above the valence-band top and 0.47 eV below the conduction-band bottom. It takes more than one electron at once (negative U), and there the charge −1 lies 0.12 eV higher. (−2/−3) isn't settled, and came out 5.26 eV above the valence-band top and 0.27 eV below the conduction-band bottom. (−3/−4) isn't settled, and came out 5.49 eV above the valence-band top and 0.04 eV below the conduction-band bottom.", "Counting from the valence-band top, the study from r²SCAN's energies, in HSE06's gap of 5.50 eV on r²SCAN's structure, has (+4/+2) at 1.38 eV; (+2/0) at 2.04 eV; (0/−2) at 4.99 eV; (−2/−4) at 5.30 eV. Not all of that study's levels are settled.", "At a charge of 0, it has 4 Zr at 2.44 to 2.93 Å and 6 O at 2.65 to 2.95 Å, where O had 3 Zr at 2.04 to 2.16 Å and 6 O at 2.54 to 3.15 Å, and lies 0.5 Å off the site. At a charge of +2, it has 1 O at 1.84 Å, where O had 3 Zr at 2.04 to 2.16 Å (of which 3 Zr are now 2.46 to 2.60 Å away), and one O atom has moved 0.8 Å towards the defect's site. At a charge of −2, it has 4 Zr at 2.49 to 2.97 Å and 7 O at 2.70 to 3.00 Å, where O had 3 Zr at 2.04 to 2.16 Å and 7 O at 2.54 to 3.15 Å, and lies 0.4 Å off the site. At a charge of −3, with one unpaired electron and 61% of the atoms' spin on two Zr, it has 4 Zr at 2.48 to 2.99 Å and 6 O at 2.73 to 2.98 Å, where O had 3 Zr at 2.04 to 2.16 Å and 6 O at 2.54 to 3.00 Å, and lies 0.4 Å off the site.", "The defect's own relaxation in HSE06 gained 0.10 eV at +4, 0.05 eV at +3, 0.04 eV at +2, 0.02 eV at +1, 0.02 eV at 0, 0.03 eV at −1, 0.04 eV at −2, 0.09 eV at −3 and 0.05 eV at −4.", "The following capture's numbers are only for information, and aren't settled, since one of its two states isn't counted as stable. At a charge of +2 the defect can capture an electron from the conduction-band bottom, which frees 3.04 eV. The atoms then move, by 6.9 amu^½ Å in mass-weighted distance, and give 2.45 eV to phonons, so the emission peaks at 0.59 eV. Of that relaxation, 0.29 eV is the correction for the cell's size, mostly for the ions' polarisation beyond it. The motion and its forces are only those within the cell. By the forces that set off that motion, the phonons' mean energy is 47 meV, and so the Huang–Rhys factor is 52. That makes the band 0.80 eV wide at half its height in the cold, and 0.94 eV at 300 K. The two states' parabolas cross 0.04 eV up, which is the classical barrier to capture without light. Any error in HSE06's gap passes into these energies. This capture is at the level (+2/+1), 2.48 eV above the valence-band top and 3.04 eV below the conduction-band bottom. That isn't among the levels above, since the state at a charge of +1 misses being stable by 0.32 eV where it comes nearest. In that state, with one unpaired electron and 69% of the atoms' spin on one Se and one O, it has 3 Zr at 2.45 to 2.59 Å and 5 O at 2.46 to 2.88 Å, where O had 3 Zr at 2.04 to 2.16 Å and 4 O at 2.54 to 3.00 Å, and lies 0.5 Å off the site.", "That near the conduction-band bottom, and at so high a charge, (−2/−3) and (−3/−4) may not lie in the gap at all, given the error of the correction for the cell's size. The search stops at a charge of +4, though the defect may have more electrons to lose. So a level may be missing where the Fermi level is low. Runs beyond it were made, but some didn't settle or moved atoms too far out for this cell.", "HSE06 often makes so wide a gap too narrow, by a few tenths of an eV or, in the widest, by over 2 eV, so levels may lie further from one edge or both than is given, and one just inside the true gap may be missed."], "on DD-RSH-CAM": ["Our DFT code then relaxed the perfect cell and nine of the defect's structures in DD-RSH-CAM, on the same lattice. The perfect cell's atoms moved by up to 0.06 Å, which gained 0.20 eV, and the defect's structures were given the same moves beforehand. The valence-band top and the gap of 6.48 eV are DD-RSH-CAM's by our DFT code for the crystal's own cell, whose atoms were relaxed likewise, but on a k-mesh and with its symmetry kept. That widened the gap by 0.08 eV. DD-RSH-CAM's share of exact exchange falls from 100% at short range to 20% at long range, which is the inverse of the crystal's electronic permittivity, and is half way between at 0.3 Å. Where a band edge is made of d levels whose shell isn't full, DD-RSH-CAM's gap can be far too wide: by 1 to 3 eV in the monoxides from MnO to NiO (Liu et al., 2020, J. Phys.: Condens. Matter 32, 015502). In our tests it is 0.7 eV too wide in TiO₂, whose shell is empty, and in LiCoO₂, whose cobalt has no moment, it is 6.5 eV where HSE06 gives 4.2.", "The study in r²SCAN has these doubts. At a charge of −2, but for the move of the conduction-band bottom to HSE06's, electrons are bound hardly more deeply than in the perfect crystal, if at all, and may lie on the host. So that charge isn't counted. At a charge of −4, but for the move of the conduction-band bottom to HSE06's, electrons are bound hardly more deeply than in the perfect crystal, if at all, and may lie on the host. So that charge isn't counted. Whether a charge more negative than 0 is stable isn't known, since that turns on an energy that this method can't give. The hybrid started only from its structures, so a level beside a charge of −2 and −4 isn't settled here either.", "At each structure's end our DFT code searched for a lower electronic state, with the net spin free. The atoms were held in that search, so it can miss a state that is lower only once they have moved. For the states that count it found none more than 0.03 eV lower.", "With r²SCAN, VASP also relaxed the states that are stable or nearly so in a larger supercell, of 192 atoms whose images lie 14.4 Å apart, and corrected them likewise. That changed their energies by +0.11 eV at +4, +0.01 eV at +3, −0.04 eV at +2, +0.01 eV at +1, +0.01 eV at 0, −0.02 eV at −1, +0.07 eV at −2, +0.04 eV at −3 and +0.20 eV at −4. DD-RSH-CAM wasn't run in that cell, and its energies at those charges are given the same changes. Any other charge takes the change of the nearest one that was repeated.", "As the Fermi level rises through the gap, the defect's charge seems to go from +4 to +2, then 0, then −2, then −3, then −4. (+4/+2) lies 2.04 eV above the valence-band top and 4.43 eV below the conduction-band bottom. It takes more than one electron at once (negative U), and there the charge +3 lies 0.58 eV higher. (+2/0) lies 2.80 eV above the valence-band top and 3.68 eV below the conduction-band bottom. It takes more than one electron at once (negative U), and there the charge +1 lies 0.37 eV higher. (0/−2) isn't settled, and came out 5.67 eV above the valence-band top and 0.80 eV below the conduction-band bottom. It takes more than one electron at once (negative U), and there the charge −1 lies 0.16 eV higher. (−2/−3) isn't settled, and came out 5.90 eV above the valence-band top and 0.57 eV below the conduction-band bottom. (−3/−4) isn't settled, and came out 6.11 eV above the valence-band top and 0.37 eV below the conduction-band bottom.", "Counting from the valence-band top, the study from r²SCAN's energies, in HSE06's gap of 5.5 eV, has (+4/+2) at 1.38 eV; (+2/0) at 2.04 eV; (0/−2) at 4.99 eV; (−2/−4) at 5.30 eV. That puts (+4/+2) 4.12 eV, (+2/0) 3.46 eV, (0/−2) 0.51 eV and (−2/−4) 0.20 eV below HSE06's conduction-band bottom. Not all of that study's levels are settled.", "At a charge of 0, it has 3 Zr at 2.43 to 2.57 Å and 6 O at 2.65 to 2.96 Å, where O had 3 Zr at 2.03 to 2.17 Å and 5 O at 2.54 to 3.01 Å, and lies 0.5 Å off the site. At a charge of +2, it has 1 O at 1.83 Å, where O had 3 Zr at 2.03 to 2.17 Å (of which 3 Zr are now 2.48 to 2.59 Å away), and one O atom has moved 0.8 Å towards the defect's site. At a charge of −2, it has 4 Zr at 2.49 to 3.00 Å and 7 O at 2.70 to 3.01 Å, where O had 3 Zr at 2.03 to 2.17 Å and 7 O at 2.54 to 3.16 Å, and lies 0.4 Å off the site. At a charge of −3, with one unpaired electron and 64% of the atoms' spin on two Zr, it has 4 Zr at 2.50 to 3.02 Å and 7 O at 2.73 to 3.04 Å, where O had 3 Zr at 2.03 to 2.17 Å and 7 O at 2.54 to 3.16 Å, and lies 0.4 Å off the site.", "The defect's own relaxation in DD-RSH-CAM gained 0.24 eV at +4, 0.15 eV at +3, 0.11 eV at +2, 0.08 eV at +1, 0.07 eV at 0, 0.09 eV at −1, 0.14 eV at −2, 0.21 eV at −3 and 0.18 eV at −4.", "The following capture's numbers are only for information, and aren't settled, since one of its two states isn't counted as stable. At a charge of +2 the defect can capture an electron from the conduction-band bottom, which frees 3.31 eV. The atoms then move, by 7.4 amu^½ Å in mass-weighted distance, and give 2.46 eV to phonons, so the emission peaks at 0.85 eV. Of that relaxation, 0.30 eV is the correction for the cell's size, mostly for the ions' polarisation beyond it. The motion and its forces are only those within the cell. By the forces that set off that motion, the phonons' mean energy is 48 meV, and so the Huang–Rhys factor is 51. That makes the band 0.81 eV wide at half its height in the cold, and 0.95 eV at 300 K. The two states' parabolas cross 0.07 eV up, which is the classical barrier to capture without light. Any error in DD-RSH-CAM's gap passes into these energies. This capture is at the level (+2/+1), 3.16 eV above the valence-band top and 3.31 eV below the conduction-band bottom. That isn't among the levels above, since the state at a charge of +1 misses being stable by 0.37 eV where it comes nearest. In that state, with one unpaired electron and 72% of the atoms' spin on one Se and one O, it has 5 O at 2.40 to 2.89 Å and 3 Zr at 2.44 to 2.64 Å, where O had 3 Zr at 2.03 to 2.17 Å and 3 O at 2.54 to 2.86 Å, and lies 0.5 Å off the site.", "The search stops at a charge of +4, though the defect may have more electrons to lose. So a level may be missing where the Fermi level is low. Runs beyond it were made, but some didn't settle or moved atoms too far out for this cell."]}, "run_times": ["HSE06 single point, with a search for lower states, in our DFT code, 2 runs (96 atoms): 512 to 826 s each on 8 vCPUs (AMD EPYC, Intel Xeon).", "HSE06 relaxation, with a search for lower states, in our DFT code, 10 runs (96 atoms): 405 to 2,372 s each on 8 vCPUs (AMD EPYC, Intel Xeon).", "HSE06 band edges of the host in our DFT code (12 atoms): 16 s on 16 vCPUs (AMD EPYC).", "HSE06 relaxation of the host's own cell in our DFT code (12 atoms): 37 s on 8 vCPUs (AMD EPYC).", "HSE06 band edges of the host in our DFT code (12 atoms): 73 s on 8 vCPUs (Intel Xeon).", "DD-RSH-CAM single point, with a search for lower states, in our DFT code, 2 runs (96 atoms): 825 to 908 s each on 8 vCPUs (AMD EPYC).", "DD-RSH-CAM relaxation, with a search for lower states, in our DFT code, 10 runs (96 atoms): 855 to 5,254 s each on 8 vCPUs (AMD EPYC, Intel Xeon).", "DD-RSH-CAM band edges of the host in our DFT code (12 atoms): 26 s on 16 vCPUs (AMD EPYC).", "DD-RSH-CAM relaxation of the host's own cell in our DFT code (12 atoms): 79 s on 8 vCPUs (AMD EPYC).", "DD-RSH-CAM band edges of the host in our DFT code (12 atoms): 36 s on 8 vCPUs (AMD EPYC).", "HSE06 single point of a reference in our DFT code, 2 runs (2 to 3 atoms): 10 to 26 s each on 8 vCPUs (AMD EPYC).", "r²SCAN single point, with a search for lower states, in our DFT code, 6 runs (96 atoms): 86 to 349 s each on 8 vCPUs (AMD EPYC, Intel Xeon).", "r²SCAN single point of a reference in our DFT code, 2 runs (2 to 3 atoms): 4 to 9 s each on 8 vCPUs (AMD EPYC).", "G₀W₀ of the host in our DFT code (12 atoms): 18 s on 16 vCPUs (AMD EPYC).", "G₀W₀ of a doped supercell in our DFT code, 3 runs (96 atoms): 121 to 168 s each on 16 vCPUs (Intel Xeon)."]}